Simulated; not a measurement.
{"series": "Pt through monolayer 1H-MoS₂ with no defect, under biaxial tension", "what_changes": "the strain", "about": "These values are gathered from the members' own records, and the series may have further members that aren't given here. A pair of members is compared in the methods that have both. The methods disagree on it if two put it in opposite orders, each by more than any stated margin, and it's otherwise too close to tell if one is within that margin. Signs are counted likewise. A percentage is null where the mean size is within the margin. Agreement between methods doesn't show that they're right.", "quantities": [{"quantity": "the barrier for one neutral atom to pass through, from where it lands on the upper face (0 where it falls into the opening; a low one can hide a deep trap, as it leaves out the energy to get away), in eV", "methods_and_checks": ["Plane-wave PAW DFT in our DFT code, on a neutral, free-standing sheet. r²SCAN+rVV10 (in TaS₂ and NbS₂, rev-vdW-DF2) relaxed the minima and paths, which the learned potential PET-MAD-S 1.6 proposed, and the other functionals are single points at its structures. The barriers are unchecked, as we found no measured one for a metal's passage through a known opening. Against related measurements, mostly on supported sheets or bulk crystals, r²SCAN+rVV10 missed two of our marks. Taking a top under the free atom's energy plus 0.3 eV as passable, it gave 4 of 5 reported outcomes (3 of them inferred with DFT's help), but not the only one that was blocked, Au at bilayer silica. For K on graphene it gave a binding 46% (0.46 eV) stronger, and a height just over 7% lower, than those on graphite, against marks of 25% and 7%. It met our marks on 6 bond lengths in graphene's holes (1.2% off on average; 4 are EXAFS fits of N-doped carbon powders) and on adatoms' sites and magnetism (5 of 6 right, but not Co's site). The search can miss a lower path or minimum. A second one, with other random starts and twice the effort, moved 5 of 58 random cases' barriers by over 0.1 eV: one down by 0.4 eV (53%), and four up by 8 to 14%. Another learned potential led DFT to a barrier over 0.1 eV lower in 2 of 27 (by 4 to 5%), and to such a deeper minimum in 1 of 28 (by 7% of its binding). Cells about twice as large moved 10 barriers by 0.05 eV on average (1.5% of their mean, but 45% of the smallest), and their binding energies by up to 7%, though the cases that depend most on the k-mesh weren't among them. In 4 cases VASP, on the same structures, differed by up to 0.02 eV in the barrier (at most 8%) and up to 0.13 eV in the binding energy (29% of that one)."], "members": [{"member": "0%", "r²SCAN+rVV10": 4.61, "HSE06+rVV10": 4.2, "rev-vdW-DF2": 4.68, "RPBE": 5.1}, {"member": "2%", "r²SCAN+rVV10": 3.15, "HSE06+rVV10": 2.65, "rev-vdW-DF2": 3.25, "RPBE": 3.65}, {"member": "4%", "note": "In r²SCAN+rVV10 the cell's moment is 0 μB at the upper landing and 2 at the top, so the barrier assumes that the spin changes freely on the way.", "r²SCAN+rVV10": 1.99, "HSE06+rVV10": 1.76, "rev-vdW-DF2": 2.16, "RPBE": 2.41}, {"member": "6%", "note": "In r²SCAN+rVV10 the cell's moment is 0 μB at the upper landing and 2 at the top, so the barrier assumes that the spin changes freely on the way.", "r²SCAN+rVV10": 1.08, "HSE06+rVV10": 0.78, "rev-vdW-DF2": 1.31, "RPBE": 1.58}], "agreement": {"margin": 0.1, "all methods": {"on_each_member's_sign": {"agree": 4, "disagree": 0}, "on_each_pair's_order": {"agree": 6, "disagree": 0}}, "HSE06+rVV10 against r²SCAN+rVV10": {"on_each_member's_sign": {"agree": 4, "disagree": 0}, "on_each_pair's_order": {"agree": 6, "disagree": 0}, "mean_difference": -0.36, "mean_absolute_difference_as_percent_of_the_mean_size": 13.3, "mean_absolute_difference_in_changes_between_members_as_percent_of_their_mean_size": 7.8}, "rev-vdW-DF2 against r²SCAN+rVV10": {"on_each_member's_sign": {"agree": 4, "disagree": 0}, "on_each_pair's_order": {"agree": 6, "disagree": 0}, "mean_difference": 0.142, "mean_absolute_difference_as_percent_of_the_mean_size": 5.3, "mean_absolute_difference_in_changes_between_members_as_percent_of_their_mean_size": 4.7}, "RPBE against r²SCAN+rVV10": {"on_each_member's_sign": {"agree": 4, "disagree": 0}, "on_each_pair's_order": {"agree": 6, "disagree": 0}, "mean_difference": 0.477, "mean_absolute_difference_as_percent_of_the_mean_size": 17.6, "mean_absolute_difference_in_changes_between_members_as_percent_of_their_mean_size": 2.1}}}, {"quantity": "the atom's binding energy in the deepest minimum that was found at the opening with the sheet's atoms in their places, from the free atom (positive where it binds), in eV", "methods_and_checks": ["Plane-wave PAW DFT in our DFT code, on a neutral, free-standing sheet. r²SCAN+rVV10 (in TaS₂ and NbS₂, rev-vdW-DF2) relaxed the minima and paths, which the learned potential PET-MAD-S 1.6 proposed, and the other functionals are single points at its structures. The barriers are unchecked, as we found no measured one for a metal's passage through a known opening. Against related measurements, mostly on supported sheets or bulk crystals, r²SCAN+rVV10 missed two of our marks. Taking a top under the free atom's energy plus 0.3 eV as passable, it gave 4 of 5 reported outcomes (3 of them inferred with DFT's help), but not the only one that was blocked, Au at bilayer silica. For K on graphene it gave a binding 46% (0.46 eV) stronger, and a height just over 7% lower, than those on graphite, against marks of 25% and 7%. It met our marks on 6 bond lengths in graphene's holes (1.2% off on average; 4 are EXAFS fits of N-doped carbon powders) and on adatoms' sites and magnetism (5 of 6 right, but not Co's site). The search can miss a lower path or minimum. A second one, with other random starts and twice the effort, moved 5 of 58 random cases' barriers by over 0.1 eV: one down by 0.4 eV (53%), and four up by 8 to 14%. Another learned potential led DFT to a barrier over 0.1 eV lower in 2 of 27 (by 4 to 5%), and to such a deeper minimum in 1 of 28 (by 7% of its binding). Cells about twice as large moved 10 barriers by 0.05 eV on average (1.5% of their mean, but 45% of the smallest), and their binding energies by up to 7%, though the cases that depend most on the k-mesh weren't among them. In 4 cases VASP, on the same structures, differed by up to 0.02 eV in the barrier (at most 8%) and up to 0.13 eV in the binding energy (29% of that one)."], "members": [{"member": "0%", "r²SCAN+rVV10": 3.12, "HSE06+rVV10": 2.88, "rev-vdW-DF2": 3.08, "RPBE": 2.14}, {"member": "2%", "r²SCAN+rVV10": 3.26, "HSE06+rVV10": 3.02, "rev-vdW-DF2": 3.23, "RPBE": 2.29}, {"member": "4%", "r²SCAN+rVV10": 3.4, "HSE06+rVV10": 3.16, "rev-vdW-DF2": 3.36, "RPBE": 2.43}, {"member": "6%", "r²SCAN+rVV10": 3.54, "HSE06+rVV10": 3.29, "rev-vdW-DF2": 3.49, "RPBE": 2.56}], "agreement": {"margin": 0.1, "all methods": {"on_each_member's_sign": {"agree": 4, "disagree": 0}, "on_each_pair's_order": {"agree": 6, "disagree": 0}}, "HSE06+rVV10 against r²SCAN+rVV10": {"on_each_member's_sign": {"agree": 4, "disagree": 0}, "on_each_pair's_order": {"agree": 6, "disagree": 0}, "mean_difference": -0.242, "mean_absolute_difference_as_percent_of_the_mean_size": 7.3, "mean_absolute_difference_in_changes_between_members_as_percent_of_their_mean_size": 2.1}, "rev-vdW-DF2 against r²SCAN+rVV10": {"on_each_member's_sign": {"agree": 4, "disagree": 0}, "on_each_pair's_order": {"agree": 6, "disagree": 0}, "mean_difference": -0.04, "mean_absolute_difference_as_percent_of_the_mean_size": 1.2, "mean_absolute_difference_in_changes_between_members_as_percent_of_their_mean_size": 4.3}, "RPBE against r²SCAN+rVV10": {"on_each_member's_sign": {"agree": 4, "disagree": 0}, "on_each_pair's_order": {"agree": 6, "disagree": 0}, "mean_difference": -0.975, "mean_absolute_difference_as_percent_of_the_mean_size": 29.3, "mean_absolute_difference_in_changes_between_members_as_percent_of_their_mean_size": 2.9}}}]}